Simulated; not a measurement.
{"formula": "GdLuHg2", "space_group": "P4/mmm", "property": "Mössbauer parameters", "of": {"nucleus": "155Gd"}, "method": {"name": "r²SCAN", "program": "dft", "known_error": "In our tests its isomer shifts missed 17 measured ones by 0.02 mm/s on average, of a range of 0.7."}, "notes": ["The parameters are for atoms at rest. Velocities are for the γ ray of 86.5 keV. The coupling is eQVzz, for the ground level's tabulated quadrupole moment Q of +1270 mb (Stone, IAEA, INDC(NDS)-0833, 2021).", "The isomer shift is against a source in SmPd₃, from the density at the nucleus by a straight line that is fitted to the measured shifts of 17 sites. Thirteen of those sites are in closely related silicides, and none is in an oxide. In our tests on three metals, Vzz was 0.4 to 1.6 times the measured one.", "Spin–orbit coupling is left out, which can move the gradients at and beside Gd, Lu and Hg. In our tests it moved some heavy elements' by next to nothing, and Bi's in Bi₂Se₃ by over half.", "The gradients are those of the magnetic state, whose order, uneven filling of the orbitals or slight distortion can give a site a gradient or an asymmetry that the structure's symmetry forbids.", "The remaining notes are on the crystal's structure and ground state.", "r²SCAN can choose the wrong magnetic order in a metal."], "caution": "The crystal's structure or ground state is in some doubt; see the notes after the results.", "values": {"sites": {"Gd": {"isomer_shift_mm_per_s": 0.39, "quadrupole_coupling_mm_per_s": -0.94, "Vzz_1e21_V_per_m2": -2.13, "asymmetry": 0, "Vzz_axis": "along c"}}}, "structure": {"cell": {"a": 3.63, "c": 7.531}, "sites": [["Gd", "1a", 0, 0, 0], ["Lu", "1b", 0, 0, 0.5], ["Hg", "2h", 0.5, 0.5, 0.2698]], "relaxed_in": "r²SCAN", "starting_structure": "a calculated one from the Alexandria database"}, "ground_state": {"method": "r²SCAN", "program": "dft", "energy_above_hull_meV_per_atom": 0, "magnetic_order": "antiferromagnetic"}, "notes_on_the_results": {"notes": ["No hyperfine field is given, since in our tests at Eu and Gd its contact part was 3 to 8 times the whole measured field.", "The remaining notes are on the crystal's structure and ground state.", "Learned potentials relaxed some other structures of this formula and put them higher, and DFT didn't calculate them, so one may still be lower."]}, "run_times": {"this_property": ["r²SCAN single point with electric field gradients, 2 runs (8 atoms, spin-polarised): 36 s (2,048 k-points) and 40 s (972 k-points) on 16 vCPUs."]}}